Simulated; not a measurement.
{"material": "NiBi", "structure_type": "space group P6_3/mmc", "space_group": "P6_3/mmc (194)", "method": "Plane-wave PAW DFT, on a perfect, fully ordered crystal. r²SCAN, PBEsol and RPBE each relaxed it at 0 K within its space group, and searched its primitive cell for a lower electronic or magnetic state. Each keeps its own lattice. The main method is r²SCAN, whose lattice and moments any further method takes, with no such search. Spin–orbit coupling is left out unless it's named. Each film or square line is a flawless single crystal at 295 K, with the bulk's bands, and with walls that are assumed to scatter every electron diffusely. Grain boundaries, liners, surface states and confinement are left out, so the narrowest widths only show that model's limit. It's solved in the relaxation-time approximation, in which each state takes the transport time of the nearest patch of the Fermi surface in the bulk's full Boltzmann solution for scattering by phonons. A mean is over 192 evenly spread orientations, as for long grains in series.", "lab_check": "This model passed its lab check on elemental metals' films. With diffuse faces the main method differed from 16 measured rises in resistivity of thin single-crystal films, of 6 elemental metals and nearly all from one laboratory, by 39% on average (12 too low), where our limit for passing is 50%, and gave about half of the one magnet's. It differed from 12 less certain values by a factor of 1.5 on average. An earlier study of this model missed a stricter limit on more films. Lines are unchecked. No compound has a firm check.", "conventional_cell_by_method": {"r²SCAN": {"a_A": 4.1171, "c_A": 5.2414}, "PBEsol": {"a_A": 4.1075, "c_A": 5.1647}, "RPBE": {"a_A": 4.2235, "c_A": 5.3052}}, "primitive_cell_in_r²SCAN": {"vectors_A": [[4.1171, 0.0, 0.0], [-2.0585, 3.5655, 0.0], [0.0, 0.0, 5.2414]], "fractional_sites": [["Ni", 0.0, 0.0, 0.0], ["Ni", 0.0, 0.0, 0.5], ["Bi", 0.3333, 0.6667, 0.25], ["Bi", 0.6667, 0.3333, 0.75]]}, "largest_difference_from_a_fuller_solution_on_the_Cartesian_axes_at_5_to_20_nm_percent": {"r²SCAN": 3.6, "PBEsol": 3.2, "RPBE": 3.5, "r²SCAN with spin–orbit coupling": 3.4}, "widths_nm": [2, 3, 4, 5, 7, 10, 15, 20, 30, 50], "mean_resistivity_uohm_cm": {"r²SCAN": {"bulk": 10.3, "film": [31.0, 24.8, 21.5, 19.4, 16.9, 14.9, 13.3, 12.5, 11.7, 11.1], "line": [56.1, 41.2, 33.6, 28.9, 23.6, 19.5, 16.3, 14.7, 13.2, 11.9]}, "PBEsol": {"bulk": 9.57, "film": [29.6, 23.6, 20.4, 18.4, 16.0, 14.1, 12.6, 11.8, 11.0, 10.4], "line": [54.2, 39.6, 32.2, 27.7, 22.5, 18.6, 15.5, 13.9, 12.4, 11.2]}, "RPBE": {"bulk": 11.5, "film": [32.8, 26.4, 22.9, 20.8, 18.2, 16.2, 14.5, 13.7, 12.9, 12.3], "line": [58.4, 43.0, 35.1, 30.4, 24.9, 20.8, 17.5, 15.9, 14.3, 13.1]}, "r²SCAN with spin–orbit coupling": {"bulk": 13.8, "film": [37.7, 30.5, 26.7, 24.2, 21.4, 19.1, 17.2, 16.3, 15.4, 14.7], "line": [65.5, 48.7, 40.1, 34.9, 28.8, 24.2, 20.6, 18.8, 17.0, 15.7]}}, "least_and_most_of_the_orientations_tried_in_r²SCAN_uohm_cm": {"film": {"5 nm": [15.3, 26.8], "10 nm": [12.9, 19.5], "20 nm": [11.2, 15.6]}, "line": {"5 nm": [23.8, 39.8], "10 nm": [17.2, 26.2], "20 nm": [13.6, 18.9]}}, "by_top_face_in_r²SCAN_uohm_cm": {"(0001), with the current along [11-20]": {"film": {"5 nm": 20.0, "10 nm": 14.8, "20 nm": 12.0}, "line": {"5 nm": 27.7, "10 nm": 18.4, "20 nm": 13.7}}, "(0001), with the current at right angles to [11-20]": {"film": {"5 nm": 20.0, "10 nm": 14.8, "20 nm": 12.0}, "line": {"5 nm": 28.0, "10 nm": 18.7, "20 nm": 13.9}}, "(10-10), with the current along [-12-10]": {"film": {"5 nm": 16.1, "10 nm": 13.0, "20 nm": 11.2}, "line": {"5 nm": 27.7, "10 nm": 18.4, "20 nm": 13.7}}, "(10-10), with the current at right angles to [-12-10]": {"film": {"5 nm": 23.8, "10 nm": 18.5, "20 nm": 15.3}, "line": {"5 nm": 39.8, "10 nm": 26.2, "20 nm": 18.9}}, "(11-20), with the current along [0001]": {"film": {"5 nm": 26.8, "10 nm": 19.5, "20 nm": 15.6}, "line": {"5 nm": 39.8, "10 nm": 26.1, "20 nm": 18.9}}, "(11-20), with the current at right angles to [0001]": {"film": {"5 nm": 19.1, "10 nm": 14.2, "20 nm": 11.6}, "line": {"5 nm": 28.0, "10 nm": 18.7, "20 nm": 13.9}}, "(10-11), with the current along [-12-10]": {"film": {"5 nm": 18.4, "10 nm": 13.8, "20 nm": 11.5}, "line": {"5 nm": 27.9, "10 nm": 18.5, "20 nm": 13.8}}, "(10-11), with the current at right angles to [-12-10]": {"film": {"5 nm": 20.7, "10 nm": 15.8, "20 nm": 13.4}, "line": {"5 nm": 33.4, "10 nm": 22.1, "20 nm": 16.4}}}, "mean_resistivity_of_a_10_nm_line": {"range_across_methods_as_percent_of_their_mean": 27.0, "over_copper's_in_the_same_functional": {"r²SCAN": 2.4, "PBEsol": 2.31, "RPBE": 2.39, "r²SCAN with spin–orbit coupling": 2.98}}, "mean_resistivity_of_a_5_nm_line": {"range_across_methods_as_percent_of_their_mean": 23.0, "over_copper's_in_the_same_functional": {"r²SCAN": 1.99, "PBEsol": 1.93, "RPBE": 1.97, "r²SCAN with spin–orbit coupling": 2.4}}, "run_times": ["r²SCAN relaxation of the crystal, with a search for lower electronic states, in the DFT code (4 atoms): 31 s on 32 vCPUs (AMD EPYC).", "PBEsol relaxation of the crystal, with a search for lower electronic states, in the DFT code (4 atoms): 36 s on 32 vCPUs (Intel Xeon).", "RPBE relaxation of the crystal, with a search for lower electronic states, in the DFT code (4 atoms): 24 s on 32 vCPUs (AMD EPYC).", "r²SCAN phonons and phonon-limited resistivity, in the DFT code (4 atoms): 649 s on 32 vCPUs (Intel Xeon).", "PBEsol phonons and phonon-limited resistivity, in the DFT code (4 atoms): 281 s on 32 vCPUs (AMD EPYC).", "RPBE phonons and phonon-limited resistivity, in the DFT code (4 atoms): 766 s on 32 vCPUs (Intel Xeon).", "r²SCAN with spin–orbit coupling phonons and phonon-limited resistivity, in the DFT code (4 atoms): 1,498 s on 32 vCPUs (AMD EPYC)."]}